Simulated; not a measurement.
{"formula": "CrTiTe4", "space_group": "P2/m", "property": "relaxed structure and formation energy", "method": {"name": "r²SCAN+rVV10", "program": "our DFT code", "known_error": "On layered crystals in our tests, it missed measured formation enthalpies by 0.08 eV per atom and volumes by 1.9% on average. Its competing phases and elements may have used any of our builds. Put on one zero, their energies agreed within 0.13 meV per atom in nine of ten, but about one magnetic run in fifty ended in another state."}, "notes": ["A learned potential took the relaxation's first steps, and DFT finished it. No distortion of lower symmetry was looked for, except any that an order of spins or orbitals brings, so the crystal may be unstable against one.", "The values with spin–orbit coupling rest on a further run, with no atom moved and the spins started along c. All the others leave it out.", "The hull is built from a list of measured and predicted phases of these elements, in the same method. Most of those were relaxed by a learned potential and then loosely by DFT, which in a few left the potential's cell as it was.", "In our tests the cohesive energies of 22 transition metals missed by 0.4 eV per atom on average, and a compound carries its elements' errors in proportion.", "The states at the Fermi level are averaged over about 0.1 eV.", "A label such as Te1 counts that element's sites, in the structure's order.", "The formation energy is relative to antiferromagnetic bcc Cr, ω-Ti (lower in r²SCAN+rVV10 than its usual form) and trigonal Te.", "r²SCAN+rVV10 can give a metal moments that are too large, or that the real one lacks, and can choose the wrong order."], "structure": {"cell": {"a": 6.434, "b": 3.76, "c": 7.141, "beta": 107.63}, "sites": [["Cr", "1a", 0, 0, 0], ["Ti", "1e", 0.5, 0.5, 0], ["Te", "2m", 0.2465, 0, 0.7496], ["Te", "2n", 0.2438, 0.5, 0.2459]], "relaxed_in": "r²SCAN+rVV10", "before_relaxation": {"source": "a calculated one from the Alexandria database", "space_group": "P2/m", "cell": {"a": 6.305, "b": 3.773, "c": 7.661, "beta": 106.27}, "sites": [["Cr", "1a", 0, 0, 0], ["Ti", "1e", 0.5, 0.5, 0], ["Te", "2m", 0.2515, 0, 0.763], ["Te", "2n", 0.2344, 0.5, 0.2308]]}}, "values": {"formation_energy_eV_per_atom": -0.583, "energy_above_hull_meV_per_atom": 23, "cohesive_energy_eV_per_atom": 3.7, "band_gap_eV": 0.0, "states_at_fermi_level_per_eV_per_atom": 0.34, "unenhanced_sommerfeld_coefficient_mJ_per_K2_per_mol_of_atoms": 0.8, "density_g_per_cm3": 6.16, "volume_Å3_per_atom": 27.44, "magnetic_order": "antiferromagnetic", "kind_of_order_is_decided_in_this_method": true, "net_moment_μB_per_formula_unit": 0.0, "formation_energy_with_spin_orbit_eV_per_atom": -0.584, "band_gap_with_spin_orbit_eV": 0.0, "states_at_fermi_level_with_spin_orbit_per_eV_per_atom": 0.33, "dimensions_of_bonding": 2, "is_polar": false, "nearest_neighbours_Å": {"Cr–Te": 2.72, "Ti–Te": 2.75}, "neighbours": {"Cr": "6 Te (4 at 2.72 and 2 at 2.73 Å) [CrTe₆ octahedron, angles 85 to 95°]", "Ti": "6 Te (2 at 2.75 and 4 at 2.76 Å) [TiTe₆ octahedron, angles 86 to 94°]", "Te1": "1 Cr at 2.73 Å and 2 Ti at 2.76 Å", "Te2": "2 Cr at 2.72 Å and 1 Ti at 2.75 Å"}, "shortest_distances_of_other_pairs_Å": {"Cr–Ti": 3.73, "Cr–Cr": 3.76, "Ti–Ti": 3.76}, "lowest_mixture_of_other_formulas": [{"formula": "TiTe2", "space_group": "P-3m1", "share_of_atoms": 0.5, "formation_energy_eV_per_atom": -0.83, "structure_is_from": "the Materials Project"}, {"formula": "Cr5Te8", "space_group": "C2/m", "share_of_atoms": 0.433, "formation_energy_eV_per_atom": -0.442, "structure_is_from": "the Materials Project"}, {"formula": "Te", "share_of_atoms": 0.067}], "energy_above_that_mixture_meV_per_atom": 23}, "repeats": [{"of": "relaxation and ground state", "report": ["VASP relaxed CrTiTe₄ again in r²SCAN+rVV10, from our DFT code's structure but with its own starting spins, with VASP's own PAW files and energies of the elements. Our DFT code's values are in brackets.", "It has space group P2/m, with a = 6.453 Å (6.434 Å), b = 3.770 Å (3.760 Å), c = 7.112 Å (7.141 Å), β = 107.05° (107.63°), and no atom shifted by more than 0.022 Å within the cell.", "Formation energy: −0.582 eV per atom (−0.583).", "Volume: 27.57 Å³ per atom (27.44).", "Gap: 0.00 eV (0.00).", "Net moment: 0.00 μB per formula unit (0.00).", "Largest site moment: 2.98 μB (2.98).", "Magnetism: undecided, since the lowest states are too close to rank with confidence. One has a net moment of 2.7 μB per formula unit, and the results here are for another, which is antiferromagnetic, with no net moment. Spins are parallel out to 3.77 Å, and opposed in all of the Cr–Cr pairs at 6.45 Å and in all at 7.11 Å. The spins form alternating (1 0 −1) layers, 5.4 Å apart. The moments within atomic spheres, whose radii are about 0.4 of each atom's shortest bond and so grow with it, are Cr ±2.98, Te1 ±0.04, Te2 ±0.09 μB.", "This is the lowest state found from 11 collinear starts. On the structure relaxed from parallel spins, rougher runs with fewer k-points give the states these energies in meV per Cr, by the share of Cr–Cr pairs that are opposed: this order (none at 3.79 Å, all at 6.43 Å and all at 7.14 Å), −7.2; none at 3.79 Å, all at 6.43 Å and none at 7.14 Å, −2.9; parallel, 0; none at 3.79 Å, none at 6.43 Å and all at 7.14 Å, +0.5; all at 3.79 Å, none at 6.43 Å and none at 7.14 Å, +3.5. With each relaxed and with the full k-points, this state lies 5.2 meV per Cr below parallel spins. The list leaves out further states, from +0.6 up."], "run_times": {"this_calculation": ["The learned potential PET-OMat, finite-difference Hessian to precondition DFT's relaxation, 5 runs: from 8 s (12 atoms) to 12 s (6 atoms) on 4 vCPUs, summing to 50 s."]}}], "notes_on_the_results": {"notes": ["Through its 6 Te, Cr shares edges with 2 Cr and 4 Ti. Through its 6 Te, Ti shares edges with 4 Cr and 2 Ti.", "The strongest bonds, judged by their lengths, form layers, and the shortest contact between those is Te–Te at 3.99 Å.", "Another structure of this formula, one from Alexandria in space group C2/m, lies 9 meV per atom below the crystal. That structure has a formation energy of −0.593 eV per atom and 26.8 Å³ per atom, and is listed with 6 atoms in its primitive cell. On its own mesh of k-points, that structure's gap is zero in r²SCAN+rVV10 (a full calculation may find another magnetic order, and a gap that differs by about 1 eV)."]}, "run_times": {"relaxation_and_ground_state": ["The learned potential PET-OMat, first guess at the structure, which DFT may not use (6 atoms): 11 s on 4 vCPUs (AMD EPYC).", "Our DFT code, r²SCAN+rVV10 single point, 2 runs (6 atoms): 8 s (48 k-points, spin-polarised) and 9 s (200 k-points, light settings) on 4 vCPUs (AMD EPYC).", "Our DFT code, r²SCAN+rVV10 single point, 23 runs (spin-polarised, light settings): from 6 s (6 atoms, 210 k-points) to 29 s (24 atoms, 60 k-points) on 16 vCPUs (AMD EPYC), summing to 4.0 min.", "Our DFT code, r²SCAN+rVV10 relaxation, 10 runs (spin-polarised): from 16 s (6 atoms, 240 k-points, 5 steps) to 69 s (12 atoms, 120 k-points, 12 steps) on 16 vCPUs (AMD EPYC), summing to 6.4 min.", "Our DFT code, r²SCAN+rVV10 single point with band energies (12 atoms, 280 k-points, bands at 202 k-points, spin-polarised): 58 s on 16 vCPUs (AMD EPYC).", "Our DFT code, r²SCAN+rVV10 single point with density of states (12 atoms, 70 k-points, 560-point k-mesh for the density of states, spin-polarised): 33 s on 16 vCPUs (AMD EPYC).", "Our DFT code, r²SCAN+rVV10+SOC single point with density of states (12 atoms, 70 k-points, 560-point k-mesh for the density of states): 85 s on 16 vCPUs (AMD EPYC).", "Together these used 3.6 vCPU-hours."]}}